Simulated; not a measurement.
{"formula": "La3Ru2Ga7", "space_group": "Cmmm", "property": "relaxed structure and formation energy", "method": {"name": "r²SCAN", "program": "dft", "known_error": "On alloys and other crystals with few anions or none in our tests, it missed measured formation enthalpies by 0.05 eV per atom and volumes by 1.5% on average. Its competing phases and elements may have used any of our builds. Put on one zero, their energies agreed within 0.13 meV per atom in nine of ten, but about one magnetic run in fifty ended in another state."}, "notes": ["A learned potential took the relaxation's first steps, and DFT finished it. No distortion of lower symmetry was looked for, except any that an order of spins or orbitals brings, so the crystal may be unstable against one.", "The hull is built from a list of measured and predicted phases of these elements, in the same method. Most of those were relaxed by a learned potential and then loosely by DFT, which in a few left the potential's cell as it was.", "In our tests the cohesive energies of 22 transition metals missed by 0.4 eV per atom on average, and a compound carries its elements' errors in proportion.", "The states at the Fermi level are averaged over about 0.1 eV.", "A label such as La1 counts that element's sites, in the structure's order.", "The formation energy is relative to double hcp La, hcp Ru and α-Ga.", "Our list of phases has no other structure of this formula, so none was compared."], "values": {"formation_energy_eV_per_atom": -0.586, "energy_above_hull_meV_per_atom": 98, "cohesive_energy_eV_per_atom": 4.27, "band_gap_eV": 0.0, "states_at_fermi_level_per_eV_per_atom": 0.51, "unenhanced_sommerfeld_coefficient_mJ_per_K2_per_mol_of_atoms": 1.2, "density_g_per_cm3": 7.06, "volume_Å3_per_atom": 21.7, "magnetic_order": "none", "dimensions_of_bonding": 3, "is_polar": false, "nearest_neighbours_Å": {"Ru–Ga": 2.35, "La–Ga": 3.16}, "neighbours": {"La1": "12 Ga (4 at 3.23, 4 at 3.27 and 4 at 3.33 Å) [cuboctahedron]", "La2": "10 Ga at 3.16 to 3.40 Å and 2 La at 3.82 Å", "Ru": "6 Ga at 2.35 to 2.66 Å [octahedron, uneven bonds, angles 86 to 94°]", "Ga1": "2 Ru at 2.39 Å (180° apart), 8 Ga (4 at 3.24 and 4 at 3.26 Å) and 4 La at 3.33 Å", "Ga2 and Ga3": "2 Ru at 2.35 to 2.37 Å (172 to 174° apart), 4 La at 3.16 to 3.27 Å and 6 Ga at 3.24 to 3.33 Å", "Ga4": "1 Ru at 2.66 Å, 2 Ga at 2.86 Å and 6 La (2 at 3.31 and 4 at 3.40 Å)"}, "shortest_distances_of_other_pairs_Å": {"La–Ru": 3.87}, "lowest_mixture_of_other_formulas": [{"formula": "LaRuGa2", "space_group": "Pnma", "share_of_atoms": 0.5, "formation_energy_eV_per_atom": -0.643, "structure_is_from": "OQMD"}, {"formula": "LaGa2", "space_group": "P6/mmm", "share_of_atoms": 0.375, "formation_energy_eV_per_atom": -0.819, "structure_is_from": "the Materials Project"}, {"formula": "RuGa2", "space_group": "Fddd", "share_of_atoms": 0.125, "formation_energy_eV_per_atom": -0.439, "structure_is_from": "the Materials Project"}], "energy_above_that_mixture_meV_per_atom": 98}, "structure": {"cell": {"a": 4.696, "b": 23.453, "c": 4.728}, "sites": [["La", "2a", 0, 0, 0], ["La", "4i", 0, 0.1857, 0], ["Ru", "4j", 0, 0.3982, 0.5], ["Ga", "2c", 0.5, 0, 0.5], ["Ga", "4i", 0, 0.4055, 0], ["Ga", "4j", 0, 0.0963, 0.5], ["Ga", "4j", 0, 0.2847, 0.5]], "relaxed_in": "r²SCAN", "before_relaxation": {"source": "a calculated one from the Alexandria database", "space_group": "Cmmm", "cell": {"a": 4.735, "b": 23.501, "c": 4.761}, "sites": [["La", "2a", 0, 0, 0], ["La", "4i", 0, 0.1858, 0], ["Ru", "4j", 0, 0.3977, 0.5], ["Ga", "2c", 0.5, 0, 0.5], ["Ga", "4i", 0, 0.4046, 0], ["Ga", "4j", 0, 0.0973, 0.5], ["Ga", "4j", 0, 0.2846, 0.5]]}}, "notes_on_the_results": {"notes": ["No lower state came from starting with parallel or opposed spins."]}, "run_times": {"relaxation_and_ground_state": ["The learned potential PET-MAD, first guess at the structure, which DFT may not use (12 atoms): 13 s on 4 vCPUs (AMD EPYC).", "r²SCAN single point, 3 runs (12 atoms): from 22 s (160 k-points, light settings) to 41 s (40 k-points, spin-polarised) on 4 vCPUs (Intel Xeon), summing to 92 s.", "r²SCAN single point, 9 runs: from 10 s (12 atoms, 160 k-points, spin-polarised, light settings) to 38 s (24 atoms, 120 k-points, spin-polarised, light settings) on 16 vCPUs, summing to 3.2 min.", "r²SCAN relaxation (12 atoms, 160 k-points, 6 steps): 15 s on 16 vCPUs (Intel Xeon).", "r²SCAN single point with band energies (12 atoms, 243 k-points, bands at 152 k-points): 11 s on 16 vCPUs (AMD EPYC).", "Together these used 65 vCPU-minutes."]}}